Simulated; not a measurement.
{"film": "amorphous In–Ga–Zn oxide (In:Ga:Zn = 2:3:1)", "defect": "an oxygen vacancy", "method": "Plane-wave PAW DFT in VASP 6.6.1, with the potentials In_d, Ga_d_GW, Zn, O and H, at 450 eV, in a periodic amorphous cell of about 72 metal atoms, made self-consistent at the one k-point (¼, ¼, ¼). Each run begins with a rough one in PBEsol, which in a charged cell gives a BRMIX warning, as it starts from neutral atoms. Every run is a single point at a structure that r²SCAN relaxed in our DFT code, in a cell that a learned potential had quenched. A defect's structure is a minimum from a search about one site. It needn't be the lowest there, nor its charge the stable one. The cell has one defect for about 100 O, and a uniform background cancels any charge. Its O are matched to the perfect film's by the least movement, which also names any vacant site, and a distance from the defect is from the nearest of that site and its H. The O K edge is the absorption of X-rays by one O's 1s electron, in the dipole approximation, as the mean of three polarisations. The cell is made self-consistent, without spin, with a whole 1s electron or half of one taken from that O and from the cell, in the meta-GGA r²SCAN or LAK. With that density held, the empty levels are found at four special k-points. A line's energy is its level, plus the cost in total energy of the whole hole in the same functional, plus one constant for each method, which puts crystalline ZnO's highest peak at 537.6 eV, the median of seven published spectra, which span 1.1 eV. Lines are Gaussians, 1 eV wide at half height, and there are no vibrations or excitations of a second electron. Everything is for 528 to 548 eV. The edge is where the cross-section first reaches 0.25 Mb, the mean energy is weighted by it, and a peak is a maximum that stands out by 3% of the highest. An initial-state shift is the depth of r²SCAN's 1s level with no hole, less the mean in the perfect cell. For that, the levels of the half of the atoms that lie furthest from the defect are aligned with the perfect cell's. The O is the hydroxyl's, or at a vacancy the one within 4 Å whose level the vacancy changes most, up or down. It's compared with the O at the same site of the perfect film. A film's spectrum would be the mean over all its O. In, Ga and Zn count as bonded to O within 2.65, 2.35 and 2.5 Å, and to H within 2.45, 2.2 and 2.25, and H to O within 1.3.", "film's_making": "The film is modelled by 8 cubic, periodic and stoichiometric cells of 174 atoms, with no surface and no hydrogen of their own. A learned potential cooled each from a melt, at 10 K/ps from 1,900 to 700 K, at no pressure. r²SCAN relaxed the cells to zero pressure, though a cube keeps a shear stress of about 1 GPa, and aged them: it put a vacancy (neutral, and +2) or a proton at each O, or a hydride beside each metal atom, relaxed, undid that and relaxed again, and kept any form that was over 0.04 eV lower with no O–O or metal–metal bond. A wider search can still find lower ones. A sputtered or ALD film isn't made so, and its structure may differ.", "known_errors": "At three sites in r²SCAN with a whole hole, a 3×3×3 mesh in place of the four k-points changed the cross-section by 1% on average, and moved the edge and peaks by at most 0.1 eV, though a faint peak can come or go. No larger cell was tried, and no second code has repeated a spectrum.", "lab_check": "Six measured peaks of crystalline β-Ga₂O₃, In₂O₃ and Mg(OH)₂ were compared with our nearest ones. On the scale that we had fixed beforehand, from the highest peaks of ZnO and MgO, r²SCAN's with a whole hole were 1.0 eV off on average, or 30% of the peaks' spacing, which misses our bar of 15%. That matched different peaks of MgO, so after seeing the spectra we set the scale here on ZnO alone. On it the miss is 0.5 eV (15%) with a whole hole in either functional, which is no fresh test. Half a hole does as well on the oxides, but gives no separate first peak in the hydroxide. The heights weren't checked, and we found no measured spectrum of a film like these or of a defect.", "series": "O K edges: oxygen vacancies in amorphous In–Ga–Zn oxide (In:Ga:Zn = 2:3:1)", "cell": {"name": "cell 2, site 117", "atoms_with_no_defect": "In24 Ga36 Zn12 O102", "side_Å": 12.98, "film's_density_g/cm³": 5.81}, "charge": "0", "metals_about_the_vacant_site_in_the_perfect_film": "InGa2", "atoms_within_4_Å_of_the_defect_or_described_below,_by_their_numbers_in_this_cell,_xyz_in_Å": "the vacant site: 0.00 0.00 0.00; Ga 45: -0.69 -0.36 1.22; Ga 29: 0.09 -1.44 -0.87; In 7: -1.21 1.22 -1.53; O 123: -1.31 -0.81 -2.05; O 85: -2.51 0.51 0.12; O 129: 0.55 -0.02 2.54; O 79: -0.17 2.74 -0.66; O 102: 1.79 0.85 -2.03; O 114: 1.59 -1.95 -1.79; O 107: -1.62 -1.78 2.00; O 96: -0.48 -3.14 -0.31; O 135: 2.96 -1.11 0.90; Ga 41: 2.16 -1.00 2.60; Zn 60: -3.27 -0.76 -1.30; Ga 55: 3.08 -2.07 -0.67; In 20: 1.65 2.91 -1.78; O 104: -2.00 0.92 3.24; O 106: -0.49 1.45 -3.63", "about_this_form": ["The perfect film here is a lower form of the cell, to which the search for this defect led."], "O": "atom 104", "is": "the most changed O within 4 Å", "neighbours_(and_how_many_O_each_metal_has)": "Ga at 1.90 Å (5 O), In at 2.16 Å (5 O), In at 2.17 Å (6 O)", "from_the_defect_Å": 3.92, "in_the_perfect_film": "Ga at 1.97 Å (5 O), Ga at 2.02 Å (5 O), In at 2.29 Å (6 O), In at 2.31 Å (6 O)", "moved_from_there_Å": 0.17, "initial-state_shift_in_r²SCAN_eV": -0.23, "of_which_the_change_from_the_perfect_film_eV": -0.61, "absorption_in_the_perfect_film": {"cross-section_in_Mb_at_every_0.5_eV_from_528_eV": {"r²SCAN, whole hole": "0.00 0.00 0.00 0.00 0.00 0.00 0.01 0.04 0.14 0.33 0.79 1.44 1.59 1.34 0.92 0.60 0.51 0.48 0.47 0.58 0.73 0.76 0.69 0.58 0.50 0.49 0.48 0.47 0.52 0.55 0.50 0.45 0.40 0.36 0.33 0.29 0.28 0.29 0.29 0.30 0.30", "r²SCAN, half a hole": "0.00 0.00 0.00 0.00 0.00 0.01 0.03 0.08 0.16 0.32 0.69 1.18 1.54 1.66 1.24 0.80 0.64 0.56 0.61 0.71 0.82 0.90 0.87 0.76 0.67 0.62 0.57 0.58 0.68 0.72 0.64 0.55 0.49 0.45 0.38 0.36 0.36 0.35 0.34 0.33 0.33", "LAK, whole hole": "0.00 0.00 0.00 0.00 0.00 0.00 0.01 0.05 0.16 0.37 0.87 1.46 1.51 1.26 0.88 0.58 0.48 0.43 0.43 0.55 0.69 0.72 0.67 0.57 0.49 0.48 0.48 0.47 0.49 0.53 0.51 0.46 0.41 0.36 0.31 0.27 0.27 0.28 0.28 0.29 0.29"}, "peaks_in_eV_(and_Mb)": {"r²SCAN, whole hole": "533.8 (1.61), 538.3 (0.76), 542.4 (0.55)", "r²SCAN, half a hole": "534.4 (1.67), 538.6 (0.91), 542.4 (0.72)", "LAK, whole hole": "533.8 (1.55), 538.3 (0.73), 542.6 (0.53)"}, "edge_eV": {"r²SCAN, whole hole": 532.33, "r²SCAN, half a hole": 532.34, "LAK, whole hole": 532.27}, "mean_energy_eV": {"r²SCAN, whole hole": 538.35, "r²SCAN, half a hole": 538.61, "LAK, whole hole": 538.33}}, "absorption_with_the_defect": {"cross-section_in_Mb_at_every_0.5_eV_from_528_eV": {"r²SCAN, whole hole": "0.00 0.00 0.00 0.00 0.00 0.01 0.05 0.13 0.30 0.63 0.94 1.13 1.12 0.95 0.75 0.67 0.62 0.61 0.70 0.75 0.73 0.68 0.61 0.56 0.49 0.41 0.41 0.48 0.51 0.47 0.40 0.37 0.32 0.27 0.26 0.28 0.30 0.32 0.33 0.34 0.36", "r²SCAN, half a hole": "0.00 0.00 0.00 0.00 0.01 0.04 0.08 0.17 0.36 0.58 0.75 0.96 1.21 1.20 0.94 0.79 0.72 0.77 0.85 0.87 0.88 0.85 0.84 0.75 0.61 0.52 0.53 0.62 0.66 0.59 0.51 0.44 0.36 0.31 0.32 0.34 0.36 0.37 0.37 0.38 0.40", "LAK, whole hole": "0.00 0.00 0.00 0.00 0.00 0.01 0.05 0.14 0.32 0.64 0.93 1.11 1.10 0.95 0.76 0.64 0.57 0.56 0.67 0.73 0.70 0.65 0.59 0.54 0.47 0.40 0.40 0.46 0.50 0.47 0.42 0.37 0.32 0.27 0.25 0.27 0.29 0.31 0.33 0.33 0.34"}, "peaks_in_eV_(and_Mb)": {"r²SCAN, whole hole": "533.7 (1.15), 537.5 (0.75), 541.9 (0.51)", "r²SCAN, half a hole": "534.2 (1.25), 537.9 (0.88), 541.9 (0.66)", "LAK, whole hole": "533.7 (1.13), 537.5 (0.73), 542.0 (0.50)"}, "edge_eV": {"r²SCAN, whole hole": 531.9, "r²SCAN, half a hole": 531.74, "LAK, whole hole": 531.85}, "mean_energy_eV": {"r²SCAN, whole hole": 538.25, "r²SCAN, half a hole": 538.46, "LAK, whole hole": 538.23}}, "change_from_the_perfect_film_eV": {"edge": {"r²SCAN, whole hole": -0.43, "r²SCAN, half a hole": -0.6, "LAK, whole hole": -0.42}, "mean energy": {"r²SCAN, whole hole": -0.09, "r²SCAN, half a hole": -0.15, "LAK, whole hole": -0.1}}, "run_times": ["r²SCAN ground state, with core levels and field gradients, in VASP, 2 runs (173 to 174 atoms): 535 to 603 s each on 16 vCPUs (AMD EPYC, Intel Xeon).", "r²SCAN single point with a core hole, and its absorption at that density, in VASP, 2 runs (173 to 174 atoms): 1,523 to 1,921 s each on 16 vCPUs (AMD EPYC, Intel Xeon).", "r²SCAN single point with half a core hole, and its absorption at that density, in VASP, 2 runs (173 to 174 atoms): 2,158 to 2,374 s each on 16 vCPUs (AMD EPYC).", "LAK single point with a core hole, and its absorption at that density, in VASP, 2 runs (173 to 174 atoms): 2,406 to 3,223 s each on 16 vCPUs (AMD EPYC, Intel Xeon).", "LAK ground state, with core levels and field gradients, in VASP, 2 runs (173 to 174 atoms): 674 to 833 s each on 16 vCPUs (AMD EPYC)."]}